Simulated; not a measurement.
{"formula": "Zr2MnPt", "space_group": "P4/mmm", "property": "orbital make-up of the electronic states", "method": {"name": "r²SCAN, with Löwdin's projections of the states", "program": "our DFT code", "known_error": "In our tests on 61 crystals, our DFT code and VASP agreed within 0.05 eV on a centre and 1 point on a share nine times in ten, but another choice of orbitals often changes a share by 10 to 60% of itself, and typically moves a centre by 0.1 eV, or by 0.3 for an early metal's d and 0.7 for a metal's p."}, "notes": ["Our DFT code projects the states on free atoms' orbitals, made orthogonal by Löwdin's method, and our own script averages over energy, so counts and shares are approximate.", "A shell's centre is the mean energy of the middle 80% of its filled states, over all its element's atoms, and its marks are the means around their 10% and 90% points. Its count includes its share of the bonds, so a formally empty shell has one too.", "Energies are from the Fermi level, and states are counted down to −12 eV, or −17 for Zr 4d. A shell may have gaps between its marks, so its centre is a mean and needn't be a level. Weight in a distant band can pull a mark far out, and the centre too.", "Densities of states are of both spins, and are converged to about 5%, except beside narrow peaks and in dips. Those at the Fermi level are averaged over about 0.1 eV, so beside a steep edge they take in its tail.", "The rest of the states lies in shells that aren't named, such as most elements' outer s, or in no orbital, as between the atoms. Most metals' empty p shells aren't projected on, so their neighbours' counts and shares take in part of that weight.", "These states are calculated without spin–orbit coupling, which would split Pt 5d.", "The remaining notes are on the crystal's structure and ground state.", "r²SCAN can give a metal moments that are too large, or that the real one lacks, and can choose the wrong order."], "caution": "The crystal's structure or ground state is in some doubt; see the notes after the results.", "values": {"filled_shells": {"Zr 4d": {"electrons_per_atom": 3.1, "centre_eV": -2.34, "lower_mark_eV": -4.9, "upper_mark_eV": -0.4}, "Mn 3d": {"electrons_per_atom": 5.6, "centre_eV": -2.55, "lower_mark_eV": -3.6, "upper_mark_eV": -0.8}, "Pt 5d": {"electrons_per_atom": 8.9, "centre_eV": -4.07, "lower_mark_eV": -5.1, "upper_mark_eV": -2.1}}, "states_at_the_fermi_level_per_eV_per_atom": 0.74, "mean_states_per_eV_per_atom_in_ranges_from_the_fermi_level": {"−1.5 to 0 eV": 0.79, "−0.3 to 0 eV": 0.7, "0 to 0.3 eV": 0.72, "0 to 1.5 eV": 1.03}, "shares_at_the_fermi_level_percent": {"Zr 4d": 50, "Mn 3d": 19, "Pt 5d": 7, "the rest": 23}, "states_at_the_fermi_level_per_eV_per_atom_of_its_element": {"Zr 4d": 0.74, "Mn 3d": 0.57, "Pt 5d": 0.22}}, "structure": {"cell": {"a": 3.278, "c": 6.921}, "sites": [["Zr", "2g", 0, 0, 0.2515], ["Mn", "1c", 0.5, 0.5, 0], ["Pt", "1d", 0.5, 0.5, 0.5]], "relaxed_in": "r²SCAN", "starting_structure": "a calculated one from the Alexandria database"}, "ground_state": {"method": "r²SCAN", "program": "our DFT code", "energy_above_hull_meV_per_atom": 116, "magnetic_order": "antiferromagnetic"}, "notes_on_the_results": {"notes": ["Within 1.5 eV of the Fermi level the density of states, per eV and atom and averaged over about 0.1 eV, is highest (1.51) at +1.10 eV. Within 1.5 eV of the Fermi level it is lowest (0.43) at −1.15 eV.", "The remaining notes are on the crystal's structure and ground state.", "Against the structure on which the magnetic orders were first compared, the lowest one's relaxation strains the crystal by up to 2.4%."]}, "run_times": {"this_property": ["Our DFT code, r²SCAN single point with density of states (8 atoms, 363 k-points, 2,000-point k-mesh for the density of states, spin-polarised): 27 s on 16 vCPUs (AMD EPYC)."]}}